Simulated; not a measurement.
{"formula": "CoCrGeO6", "space_group": "P4_2nm", "property": "band gap", "method": {"name": "HSE06, without phonons or spin–orbit coupling", "program": "dft", "known_error": "In our tests on 44 magnetic insulators of 3d metals, HSE06 missed the measured gap, mostly an edge of absorption, by 0.7 eV on average, and was usually too wide."}, "notes": ["The least direct gap is taken within one spin.", "If this gap lies between the filled and the empty d levels of Co, HSE06 may overstate it, since in pyrite it sets such levels over 1 eV farther apart than GW does (Zhang and Jiang, 2021, Front. Chem. 9, 747972).", "HSE06 can hold up moments and open a false gap in a compound that is really a metal, as many with one d electron or a mixed valence are.", "The remaining notes are on the crystal's structure and ground state.", "r²SCAN+U can choose the wrong magnetic order, or give one to a crystal that really has none."], "caution": "Some of these results are doubtful; see the notes after them.", "values": {"band_gap_eV": 1.04, "gap_type": "indirect, but nearly direct", "valence_top_at": "Z", "conduction_bottom_at": "Γ", "least_direct_gap_eV": 1.06, "least_direct_gap_at": "Γ", "sizes_of_the_largest_moments_within_atomic_spheres_μB": {"Cr": 1.67, "Co": 0.83}}, "structure": {"cell": {"a": 4.359, "c": 8.63}, "sites": [["Co", "2a", 0, 0, 0], ["Cr", "2a", 0, 0, 0.3333], ["Ge", "2a", 0, 0, 0.6678], ["O", "4c", 0.1963, 0.1963, 0.8333], ["O", "4c", 0.1952, 0.1952, 0.1676], ["O", "4c", 0.1964, 0.1964, 0.5002]], "relaxed_in": "r²SCAN+U (U = 2.3 eV on Co and 1 eV on Cr)", "starting_structure": "a calculated one from the Alexandria database"}, "ground_state": {"method": "r²SCAN+U", "program": "dft", "energy_above_hull_meV_per_atom": 98, "band_gap_eV": 0.0, "magnetic_order": "ferromagnetic"}, "notes_on_the_results": {"notes": ["Both edges belong to the majority spin.", "HSE06's state is the lower of two that were found with the d or f orbitals filled differently, by 20 meV per atom.", "HSE06's run for the gap ends with other moments than the ground state's: the moment on one Co goes from 0.15 to 0.83 μB and some moments are opposed to the others.", "The structure was relaxed as a metal's, since r²SCAN+U leaves it no gap.", "The remaining notes are on the crystal's structure and ground state.", "The crystal comes out as a metal with its U, which suits insulators: a U favours moments, and an order of charges or orbitals that would open a gap can be missed."]}, "run_times": {"this_property": ["HSE06 single point with band energies, 3 runs (18 atoms, 108 k-points, spin-polarised): from 2.0 min (bands at 12 k-points) to 2.6 min (bands at 7 k-points) on 16 vCPUs (AMD EPYC), summing to 6.8 min.", "PBEsol+U single point, 6 runs (18 atoms, 18 k-points, spin-polarised): 9 to 13 s each on 4 vCPUs (AMD EPYC), summing to 68 s.", "PBEsol+U search for the lowest filling of the orbitals (18 atoms, 18 k-points, spin-polarised, light settings): 42 s on 4 vCPUs (AMD EPYC).", "Together these used 1.9 vCPU-hours."]}}